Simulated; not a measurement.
{"formula": "AgTaO3", "space_group": "R-3c", "property": "point defect", "of": {"defect": "Ag vacancy"}, "method": {"name": "r²SCAN supercell at one k-point, searched from several starting structures in PBEsol, corrected for its size, and set against HSE06's band edges", "program": "VASP 6.6.1, with our DFT code for the band edges and the permittivity, and pydefect 0.10.1 for the correction"}, "notes": ["Only the nearest neighbours are listed, so longer bonds may be left out. In such a compound of Ta, HSE06's gap may be too wide as well as too narrow, and the levels' depths err with it. The edges' error also passes into the formation energies of charged states, and of those with a shallow or localised carrier.", "The remaining notes are on the crystal's structure and ground state.", "r²SCAN puts Cu's and Ag's filled d levels too high, so such a compound's gap is typically 0.8 to 1.5 eV too narrow, and can close."], "caution": "Some of these results are doubtful; see the notes after them.", "structure": {"cell": {"a": 5.522, "c": 13.763}, "sites": [["Ag", "6a", 0, 0, 0.25], ["Ta", "6b", 0, 0, 0], ["O", "18e", 0.442, 0, 0.25]], "relaxed_in": "r²SCAN", "starting_structure": "a calculated one from the Materials Project"}, "values": {"host_band_gap_eV": 3.37, "stable_charges": [-1], "further_charges_may_be_stable": true, "transition_levels": [], "formation_energy_with_fermi_level_at_valence_band_top_eV": {"-1": 1.63}, "formation_energy_with_fermi_level_in_mid_gap_eV": -0.06, "growth_for_these_energies": {"chemical_potentials_from_elements_at_0_K_eV": {"Ag": -0.05}, "in_equilibrium_with": ["solid Ag₂Ta₄O₁₁ from the Materials Project", "solid Ag₃O from the Materials Project"]}}, "ground_state": {"method": "r²SCAN", "program": "our DFT code", "energy_above_hull_meV_per_atom": 0, "magnetic_order": "none"}, "notes_on_the_results": {"notes": ["Charges from +1 to −1 were calculated, in a supercell of 60 atoms whose images lie 9.6 Å apart. There, at one mean-value k-point, away from Γ, VASP relaxed eight defect structures with PBEsol, and then, with r²SCAN, the best at each charge that the defect held. A relaxation stops, often at its first step in the second functional, once it is predicted to gain under 4 meV more in the first or 8 meV in the second, and that gain is counted. One that runs out of steps may have up to 50 meV left. The size correction (after Kumagai and Oba) uses a static permittivity taken as over 200. In our DFT code's perturbation theory with r²SCAN a polar vibration is too near zero in frequency to fix the permittivity, and that vibration is taken as real and very soft.", "Aligned by the mean electrostatic potential, HSE06's valence-band top lies 0.84 eV below r²SCAN's, and its conduction-band bottom 0.28 eV above r²SCAN's, whose gap is 2.25 eV with the supercell's settings. These values leave out spin–orbit coupling, which narrows the ground state's gap by 0.06 eV. Unless it is said below, a deep level stays put while those edges move, so its depth changes by that edge's shift.", "It isn't known whether the defect can turn positive.", "At a charge of −1, its 9 nearest O (at first 2.44 to 2.81 Å away) move about 0.05 Å outwards. At a charge of 0 the defect has the localised hole. 57% of its orbital is on one Ag, with 24% in all on two O nearby. The Ag's 3 bonds to O, of 2.43 Å, change by between −0.20 and +0.06 Å. The Ag moves 0.43 Å out of the plane of those three.", "At a charge of +1 it or the atoms near it can rearrange, but the best such structure that was found misses being stable by 0.62 eV where it comes nearest: one O atom nearby moves 1.2 Å, and then has 1 O at 1.52 Å.", "By these energies the crystal can't form from O₂ at 1000 K and 1 bar (−1.10 eV for O), so the growth that needs the least of that gas is taken, whether or not it is the best.", "The following capture's numbers are only for information, and aren't settled, since the energy of one of its two charges isn't. At a charge of 0 the defect can capture an electron from the conduction-band bottom, which frees 2.82 eV. The atoms then move, by 5.6 amu^½ Å in mass-weighted distance, and give 1.12 eV to phonons, so the emission peaks at 1.70 eV. Of that relaxation, 0.33 eV is the correction for the cell's size, mostly for the ions' polarisation beyond it. The motion and its forces are only those within the cell. By the forces that set off that motion, the phonons' mean energy is 46 meV, and so the Huang–Rhys factor is 24. That makes the band 0.53 eV wide at half its height in the cold, and 0.63 eV at 300 K. The two states' parabolas cross 0.65 eV up, which is the classical barrier to capture without light. Any error in HSE06's gap passes into these energies.", "With the Fermi level at the valence-band top, Ta on Ag's site and a distant vacancy of Ta together cost 4.5 eV less, so there this vacancy may turn into such a pair. A hole traps itself beside it by 0.55 eV, and in the perfect crystal by 0.57 eV, so the defect hardly binds it, and the energy and levels at a charge of 0 aren't counted.", "These numbers aren't settled, and are only for information. With the Fermi level at the valence-band top, the formation energy came out at 1.70 eV at a charge of +1 and 1.08 eV at 0. A localised carrier's energy is from an orbital of the distorted cell without it, and moves with its band edge from r²SCAN to HSE06. Counted from the valence-band top, the runs put the level (0/−1) at 0.55 eV.", "With the Fermi level less than 1.74 eV below the conduction-band bottom its energy is below zero, so it would form until it had pushed the Fermi level back."], "on_the_method": {"known_error": "This sort of defect wasn't checked systematically, but donors' levels deeper than 0.1 eV were 0.4 eV from measured ones on average, and anion vacancies' 0.6 eV; formation energies were 0.5 eV off for Schottky and Frenkel pairs, nearly all in halides, and a like calculation of neutral oxygen vacancies was 0.8 eV off."}}, "run_times": {"this_property": ["Our DFT code, HSE06 single point with band energies (10 atoms, 4×4×4 k-mesh, bands at 2 k-points): 22 s on 16 vCPUs (AMD EPYC).", "Our DFT code, r²SCAN single point with band energies (10 atoms, 196 k-points, bands at 4 k-points): 9 s on 4 vCPUs (AMD EPYC).", "Our DFT code, r²SCAN DFPT Γ-point phonons, permittivity and Born charges with their ground state (10 atoms, 5×5×5 k-mesh, further k-points of its own for the field's response): 20 s on 16 vCPUs (AMD EPYC).", "Our DFT code, r²SCAN DFPT Γ-point phonons with their ground state (10 atoms, 8×8×8 k-mesh): 35 s on 16 vCPUs (AMD EPYC).", "pydefect, finite-size charge corrections, 12 runs: 2 to 4 s each on 4 vCPUs (AMD EPYC), summing to 32 s.", "Its runs, timed or not, include those on the perfect crystal, and any on an element, but not those behind its hull of competing phases."]}}